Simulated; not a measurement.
{"formula": "Ca5YZn6", "space_group": "Cmmm", "property": "optical response and colour of a metal", "method": {"name": "r²SCAN", "program": "dft", "known_error": "In our tests on 21 metals, its reflectance near 633 nm missed the measured one by 4 percentage points in the median, but by 19 to 28 in copper, TiN and AuAl₂, and in an earlier test by 38 in VN."}, "notes": ["The spectrum is that of independent particles, without local fields or spin–orbit coupling. The free electrons' damping isn't calculated, but taken as 0.1 eV. The transitions between bands are smeared by 0.1 eV, and their lifetimes, which would smooth peaks and dips, are left out.", "A reflectance is a flat surface's at normal incidence, and the colour is that of its mirror reflection in daylight. They and ε are means over polarisations. The film is free-standing and has that mean ε, and the sunlight is AM1.5G. The sphere is far smaller than the wavelength, and a value for a range is a mean over photon energy. The dip is the lowest clear local minimum from 390 to 750 nm, and its place is only rough.", "The lowest plasmon is taken as the first energy at which ε₁ rises through zero with an ε₂ under 2, or under 5 if that zero is sharp. The strongest peak of energy loss can lie far higher. Over 8 eV ε₁ often grazes zero, so the plasmon can be many eV wide, and another zero could have counted. Its energy hasn't been tested against measurement."], "structure": {"cell": {"a": 5.132, "b": 15.415, "c": 7.273}, "sites": [["Ca", "2a", 0, 0, 0], ["Ca", "4i", 0, 0.3331, 0], ["Ca", "4j", 0, 0.3314, 0.5], ["Y", "2d", 0, 0, 0.5], ["Zn", "4l", 0, 0.5, 0.2679], ["Zn", "8n", 0, 0.1622, 0.2564]], "relaxed_in": "r²SCAN", "starting_structure": "a calculated one from the Alexandria database"}, "values": {"unscreened_plasma_energy_of_free_electrons_eV": 4.68, "least_unscreened_plasma_energy_over_polarisations_eV": 4.35, "polarisation_of_plasmon_and_onset": "along a", "lowest_plasmon_eV": 11.76, "interband_onset_eV": null, "reflectance_percent": {"450 nm": 56, "550 nm": 48, "633 nm": 48, "650 nm": 49}, "permittivity_at_633_nm": {"ε1": -2.6, "ε2": 9.2}, "dip_in_reflectance": {"wavelength_nm": 580, "reflectance_percent": 46}, "interband_ε2": {"0.5 eV": 74, "0.75 eV": 29, "1 eV": 15, "1.25 eV": 9.3, "1.5 eV": 7.3, "2 eV": 9.2, "3 eV": 7.3, "5 eV": 4.3}, "plasmonic_quality_−ε1/ε2_at_633_nm": 0.28, "colour_CIELAB": {"L*": 75, "a*": 2, "b*": -8, "C*": 8}, "sunlight_absorbed_by_an_opaque_piece_percent": 34, "daylight_through_a_10_nm_film_percent": 37, "width_of_hyperbolic_range_eV": 0.0, "absorption_of_a_small_sphere_in_water_um2_per_um3": {"400 to 700 nm": 26, "700 to 1350 nm": 8.3}, "mean_interband_ε2_from_800_to_2500_nm": 22}, "ground_state": {"method": "r²SCAN", "program": "dft", "energy_above_hull_meV_per_atom": 22, "magnetic_order": "none"}, "notes_on_the_results": {"notes": ["The free electrons' plasma energy is 4.68 eV (4.9 along a, 4.8 along b and 4.3 along c). The plasmon is given for light polarised along a, where the crystal conducts best. With the transitions between bands, the lowest plasmon lies at 11.76 eV, where that polarisation's ε₁ rises through zero and ε₂, with the free electrons' part, is 0.28.", "Up to 8 eV, the mean ε₂ of the transitions between bands has local peaks of 12 at 2.4 eV and 2.6 at 7.8 eV. For light polarised along a, the ε₂ of the transitions between bands is already over 1 at 0.3 eV, the lowest energy that is looked at, so no onset is given. A clear window, in which it stays under 1 just above the plasmon, is looked for only where the plasmon lies under 5 eV.", "At 633 nm, depending on the polarisation, it reflects 46% along a, 45% along b and 53% along c, a contrast of 8 points.", "The absorption of a small sphere of it in water has no strong, clear peak between 0.5 and 5 eV, but rises to 120 μm² per μm³ by 5 eV. The sphere's plasmon needs ε₁ near −3.5 and a small ε₂."]}, "run_times": {"this_property": ["r²SCAN single point with independent-particle optics (12 atoms, 192 k-points, 96-point k-mesh for the optics, 179 bands, k·p interpolation between the k-points): 1.7 min on 4 vCPUs (AMD EPYC)."]}}